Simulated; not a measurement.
{"formula": "Cs2H3AsSeO8", "space_group": "P-1", "property": "Bader charges", "method": {"name": "r²SCAN, with Bader's analysis of the density", "program": "our DFT code", "known_error": "In our tests on over 100 crystals, our DFT code's and VASP's mean charges of an element differed by 0.01 e in the median, and by about 0.3 e at most, in perchlorates, where our DFT code's match a calculation with all the electrons."}, "notes": ["Sites are numbered by element in the order of the structure's list, and are given only where an element's atoms differ by 0.05 e or more.", "A Bader charge is not an oxidation state: in a salt it's usually smaller, and in an alloy it also counts how the atoms share the space.", "Our own script averages the atoms' charges, and gives any maximum of the density on a bond between two like atoms of a non-metal or metalloid to those atoms.", "The remaining notes are on the crystal's structure and ground state.", "The gap in r²SCAN is typically 20 to 30% too narrow, by our tests."], "structure": {"cell": {"a": 7.99, "b": 8.052, "c": 8.065, "alpha": 88.03, "beta": 88.88, "gamma": 79.35}, "sites": [["Cs", "2i", 0.1125, 0.2789, 0.6594], ["Cs", "2i", 0.3793, 0.2269, 0.1675], ["H", "1a", 0, 0, 0], ["H", "1h", 0.5, 0.5, 0.5], ["H", "2i", 0.231, 0.8794, 0.6186], ["H", "2i", 0.2633, 0.6163, 0.05], ["As", "2i", 0.1046, 0.7488, 0.8327], ["Se", "2i", 0.3827, 0.7514, 0.3313], ["O", "2i", -0.0014, 0.339, 0.3025], ["O", "2i", 0.0151, 0.1446, 0.017], ["O", "2i", 0.2244, 0.8877, 0.7429], ["O", "2i", 0.247, 0.9016, 0.421], ["O", "2i", 0.2546, 0.5937, 0.9295], ["O", "2i", 0.2818, 0.6139, 0.2506], ["O", "2i", 0.4899, 0.3527, 0.5186], ["O", "2i", 0.498, 0.1685, 0.8036]], "relaxed_in": "r²SCAN", "starting_structure": "a calculated one from the Materials Project"}, "values": {"mean_charges_e": {"Cs": 0.92, "H": 0.65, "As": 2.8, "Se": 2.95, "O": -1.19}, "charges_of_unlike_sites_e": {"O1": -1.23, "O2": -1.25, "O3": -1.25, "O4": -1.14, "O5": -1.25, "O6": -1.14, "O7": -1.16, "O8": -1.13}, "mean_basin_volumes_Å3": {"Cs": 37.2, "H": 1.4, "As": 8.5, "Se": 8.9, "O": 19.1}}, "ground_state": {"method": "r²SCAN", "program": "our DFT code", "energy_above_hull_meV_per_atom": 4, "magnetic_order": "none"}, "notes_on_the_results": {"notes": ["The basins leave out 2% of the cell, where the density is under 0.001 electrons per bohr³."]}, "run_times": {"this_property": ["Our DFT code, r²SCAN single point with Bader charges (30 atoms, 90 k-points): 34 s on 16 vCPUs (Intel Xeon)."]}}